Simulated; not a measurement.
{"series": "S on O's site in Al2O3, at each charge, as a scatterer of heat", "what_changes": "the charge", "about": "These values are gathered from the members' own records, and the series may have further members that aren't given here. A pair of members is compared in the methods that have both. The methods disagree on it if two put it in opposite orders, each by more than any stated margin, and it's otherwise too close to tell if one is within that margin. Signs are counted likewise. A percentage is null where the mean size is within the margin. Agreement between methods doesn't show that they're right.", "quantities": [{"quantity": "the thermal resistivity that 1e20 defects per cm³ add at 300 K, in m K/kW", "methods_and_checks": ["Each value is from VASP's force constants in that method, our T-matrix for one defect, and phono3py's Boltzmann equation, with our own sum over the three lowest branches. HSE06 and PBEsol take part of their force constants from r²SCAN, so the three aren't independent. Scattering by free carriers is left out, and for dopants that give them the measured added resistivity is typically four times r²SCAN's. For other impurities r²SCAN's is typically off by a factor of 1.6, either way. Both missed our pass mark of 1.5. Defects nearly always lower the conductivity, so the tally of signs says little here."], "members": [{"member": "a charge of +4", "note": "In r²SCAN the guest has moved 1.3 Å off the site of the O that it replaces, so it isn't a plain substitution, and is more like an interstitial beside a vacancy.", "r²SCAN": 15.7, "HSE06": 16.1, "PBEsol": 16.6}, {"member": "a charge of 0", "r²SCAN": 4.5, "HSE06": 4.56, "PBEsol": 4.69}], "agreement": {"all methods": {"on_each_member's_sign": {"agree": 2, "disagree": 0}, "on_each_pair's_order": {"agree": 1, "disagree": 0}}, "HSE06 against r²SCAN": {"on_each_member's_sign": {"agree": 2, "disagree": 0}, "on_each_pair's_order": {"agree": 1, "disagree": 0}, "mean_difference": 0.23, "mean_absolute_difference_as_percent_of_the_mean_size": 2.3, "mean_absolute_difference_in_changes_between_members_as_percent_of_their_mean_size": 3.0}, "PBEsol against r²SCAN": {"on_each_member's_sign": {"agree": 2, "disagree": 0}, "on_each_pair's_order": {"agree": 1, "disagree": 0}, "mean_difference": 0.545, "mean_absolute_difference_as_percent_of_the_mean_size": 5.4, "mean_absolute_difference_in_changes_between_members_as_percent_of_their_mean_size": 6.3}}}, {"quantity": "the fall in the conductivity, as a mean over directions, at 300 K with 1e20 defects per cm³, in per cent", "methods_and_checks": ["Each value is from VASP's force constants in that method, our T-matrix for one defect, and phono3py's Boltzmann equation, with our own sum over the three lowest branches. HSE06 and PBEsol take part of their force constants from r²SCAN, so the three aren't independent. Scattering by free carriers is left out, and for dopants that give them the measured added resistivity is typically four times r²SCAN's. For other impurities r²SCAN's is typically off by a factor of 1.6, either way. Both missed our pass mark of 1.5. Defects nearly always lower the conductivity, so the tally of signs says little here."], "members": [{"member": "a charge of +4", "note": "In r²SCAN the guest has moved 1.3 Å off the site of the O that it replaces, so it isn't a plain substitution, and is more like an interstitial beside a vacancy.", "r²SCAN": 37.9, "HSE06": 37.1, "PBEsol": 37.4}, {"member": "a charge of 0", "r²SCAN": 14.9, "HSE06": 14.3, "PBEsol": 14.4}], "agreement": {"margin": 1.0, "all methods": {"on_each_member's_sign": {"agree": 2, "disagree": 0}, "on_each_pair's_order": {"agree": 1, "disagree": 0}}, "HSE06 against r²SCAN": {"on_each_member's_sign": {"agree": 2, "disagree": 0}, "on_each_pair's_order": {"agree": 1, "disagree": 0}, "mean_difference": -0.7, "mean_absolute_difference_as_percent_of_the_mean_size": 2.7, "mean_absolute_difference_in_changes_between_members_as_percent_of_their_mean_size": 0.9}, "PBEsol against r²SCAN": {"on_each_member's_sign": {"agree": 2, "disagree": 0}, "on_each_pair's_order": {"agree": 1, "disagree": 0}, "mean_difference": -0.5, "mean_absolute_difference_as_percent_of_the_mean_size": 1.9, "mean_absolute_difference_in_changes_between_members_as_percent_of_their_mean_size": 0.0}}}, {"quantity": "the guest's mean stiffness against being moved alone, as a change in per cent from that of the atom that it replaces", "methods_and_checks": ["Each value is from VASP's force constants in that method, our T-matrix for one defect, and phono3py's Boltzmann equation, with our own sum over the three lowest branches. HSE06 and PBEsol take part of their force constants from r²SCAN, so the three aren't independent. Scattering by free carriers is left out, and for dopants that give them the measured added resistivity is typically four times r²SCAN's. For other impurities r²SCAN's is typically off by a factor of 1.6, either way. Both missed our pass mark of 1.5."], "members": [{"member": "a charge of +4", "note": "In r²SCAN the guest has moved 1.3 Å off the site of the O that it replaces, so it isn't a plain substitution, and is more like an interstitial beside a vacancy.", "r²SCAN": 43.0, "HSE06": 53.0, "PBEsol": 45.0}, {"member": "a charge of 0", "r²SCAN": 45.0, "HSE06": 43.0, "PBEsol": 44.0}], "agreement": {"margin": 2.0, "all methods": {"on_each_member's_sign": {"agree": 2, "disagree": 0}, "on_each_pair's_order": {"agree": 0, "disagree": 0, "too_close_to_tell": 1}}, "HSE06 against r²SCAN": {"on_each_member's_sign": {"agree": 2, "disagree": 0}, "on_each_pair's_order": {"agree": 0, "disagree": 0, "too_close_to_tell": 1}, "mean_difference": 4.0, "mean_absolute_difference_as_percent_of_the_mean_size": 13.6, "mean_absolute_difference_in_changes_between_members_as_percent_of_their_mean_size": null}, "PBEsol against r²SCAN": {"on_each_member's_sign": {"agree": 2, "disagree": 0}, "on_each_pair's_order": {"agree": 0, "disagree": 0, "too_close_to_tell": 1}, "mean_difference": 0.5, "mean_absolute_difference_as_percent_of_the_mean_size": 3.4, "mean_absolute_difference_in_changes_between_members_as_percent_of_their_mean_size": null}}}]}